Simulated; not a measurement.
{"step": "CpH* → (Cp)* + H*", "abbreviations": {"CpH": "cyclopentadiene, C5H6", "Cp": "cyclopentadienyl, C5H5"}, "face": "D0₂₃-ZrAl₃(110)", "about": "Part of a network of reactions for the thermal atomic layer deposition of ZrAl3 on itself. The slab was cut from the crystal at rev-vdW-DF2's lattice (a = 4.007, c = 17.296 Å), and is 8.6 Å thick, with its lowest 57% of atoms held and Al outermost. In rev-vdW-DF2 it had the lowest surface energy of 26 endings of 5 low-index faces that aren't polar, each in its smallest cell, at chemical potentials midway between those of the film's equilibria with its two neighbouring solids. In rev-vdW-DF2's tests of this slab with Cl, CO and an adatom, a finer k-mesh than the energies' moved an energy of adsorption by up to 0.03 eV (1.9%), a wider cell (where the site was the same) by 0.01 eV (0.7%), and more held layers by 0.05 eV (3.6%), where the percentages are of those energies' mean size. The film is taken to be this form of the crystal, though it may grow in another, or be amorphous.", "method": "Plane-wave PAW DFT in our DFT code. rev-vdW-DF2 made the structures and vibrations, from starts that learned potentials proposed, and r²SCAN+rVV10, optB88-vdW and RPBE are single points on those structures. optB88-vdW is close kin to rev-vdW-DF2, so their agreement shows little, and RPBE has no dispersion, so it binds large fragments too weakly. A star marks what is adsorbed. Each fragment is alone in its cell on a clean face, where a film that grows is crowded and rough. Energies are electronic, with no zero-point energy unless they say so. The slab is Al66Zr18, with its lowest 48 atoms held, in a cell of 1.47 nm² by 25 Å, with a dipole correction. Its k-mesh is 2×2 shifted for structures and 3×3 shifted for energies, which are extrapolated from a Gaussian smearing of 0.2 eV. Each energy had a search for lower electronic states. rev-vdW-DF2's also tested for a magnet, and the other methods have spin only where it found one. Wavenumbers are with the slab held still, so by the reduced mass the stretch of a bond to one of its atoms is too low, by up to about half where that atom is much the lighter. Reactants and products are each at their lowest found, and apart, from runs that aren't among those timed here. Free molecules and solids were relaxed in rev-vdW-DF2 too, in cells and meshes of their own, and each method has one cutoff for them and the slab. Atoms count as bonded within 1.22 times the sum of their covalent radii plus 0.1 Å, and hollows of different stacking aren't told apart.", "search": "The learned potential PET-MAD began 18 scans and 40 guesses with the bonds half made, and refined the lowest, which it also tried at 24 other places. Another learned potential climbed from 32 copies of the lowest tops. DFT tried 4 of the lowest paths, and a lower one may exist. Moves between sites and conformers are taken to be faster than the step. One calculator jumped between all these structures, which is the likely cause of any warning on its trajectory's energy.", "known_errors": ["Against 15 barriers of small molecules on Ru, Rh, Ir and NiAl, derived from measurements (three are those of functionals that match molecular beams, one of them RPBE), the mean absolute error was 0.41 eV (46% of the mean size) in rev-vdW-DF2, 0.50 (55%) in r²SCAN+rVV10, 0.35 (39%) in optB88-vdW and 0.16 (18%) in RPBE. On average rev-vdW-DF2 put the 7 from the gas 0.56 eV (77%) too low, the 5 splittings on the surface 0.29 eV (31%) too low and the 3 recombinations 0.28 eV (22%) too high. In rev-vdW-DF2, 29 differences between them of over 0.2 eV (0.87 on average) were 58% off, and 86% had the right sign. So rev-vdW-DF2 missed our pass mark (0.2 eV and 25%, with differences under 50% off and 85% right in sign). RPBE met it. Trends between faces are barely tested. No measured case had a halogen, a precursor or a large ligand, or was on Mo or a silicide.", "A random 162 steps were searched again on PET-MAD alone, about three times as hard and from another seed. In rev-vdW-DF2 its top was over 0.1 eV lower (about 14% of a typical barrier) in 24, and that much higher in 11. Only 10 of the lower ones were converged saddles that lead to the products, and those were at most 0.5 eV lower.", "As a test of the program alone, VASP made r²SCAN+rVV10 single points on the same structures for 1099 steps of smaller fragments without spin. Its barriers differed from our DFT code's by a mean 0.004 eV (0.6% of their mean size), and by at most 0.03."], "outcome": "The top is a saddle that was converged on DFT's forces, with a negative curvature along its mode. DFT relaxations from its two sides gave the structures before and after it. Those could stop at 0.05 eV/Å, so either may be a shelf and no true minimum.", "top_above_the_reactants_eV": {"rev-vdW-DF2": 0.87, "r²SCAN+rVV10": 0.88, "optB88-vdW": 0.94, "RPBE": 0.99, "range": "0.12 eV, 13% of their mean size (0.07 eV without RPBE)"}, "top_above_the_free_molecule_eV": {"rev-vdW-DF2": -0.32, "r²SCAN+rVV10": -0.34, "optB88-vdW": -0.31, "RPBE": 0.62, "range": "0.96 eV, 242% of their mean size (0.03 eV without RPBE)", "signs": "differ, but only by RPBE's"}, "reaction_energy_eV": {"rev-vdW-DF2": -0.21, "r²SCAN+rVV10": -0.28, "optB88-vdW": -0.19, "RPBE": -0.18, "range": "0.10 eV, 47% of their mean size (0.09 eV without RPBE)", "signs": "agree"}, "rates": {"about": "By transition-state theory, at kT/h over the highest in free energy of the top and the two sides, with no tunnelling, diffusion or count of equivalent paths. Where two fragments meet, a constant is per site, and is to be multiplied by both coverages. The adsorbate's atoms vibrate harmonically on a rigid slab, with imaginary modes and those under 50 cm⁻¹ raised to that, which understates the entropy of what is loosely bound.", "°C": [200, 300, 400], "forward": {"rev-vdW-DF2_zero_point_change_to_the_top_eV": -0.18, "rev-vdW-DF2_prefactor_over_the_top_at_300_°C_per_s": "6.6e+12", "log10_rate_constant_per_s": {"rev-vdW-DF2": [5.3, 6.7, 7.7], "r²SCAN+rVV10": [5.2, 6.6, 7.6], "optB88-vdW": [4.6, 6.1, 7.2], "RPBE": [4.0, 5.6, 6.8], "range": [1.3, 1.1, 0.9], "range_without_RPBE": [0.7, 0.6, 0.5]}}, "backward": {"rev-vdW-DF2_zero_point_change_to_the_top_eV": -0.04, "rev-vdW-DF2_prefactor_over_the_top_at_300_°C_per_s": "1.7e+12", "log10_rate_constant_per_s": {"rev-vdW-DF2": [1.1, 3.1, 4.4], "r²SCAN+rVV10": [0.2, 2.3, 3.8], "optB88-vdW": [0.6, 2.7, 4.1], "RPBE": [0.1, 2.2, 3.7], "range": [1.0, 0.9, 0.7], "range_without_RPBE": [0.9, 0.8, 0.6]}}, "from_the_gas": {"about": "Of an ideal gas that is trapped at every collision, and then either leaves or takes this step, on 15 sites a nm².", "collisions_per_site_and_s_at_10_Pa": [9900.0, 9000.0, 8300.0], "log10_chance_per_collision": {"rev-vdW-DF2": [-0.3, -0.8, -1.2], "r²SCAN+rVV10": [-0.2, -0.7, -1.1], "optB88-vdW": [-0.4, -0.9, -1.3], "RPBE": [-10.0, -9.0, -8.2], "range": [9.8, 8.3, 7.1], "range_without_RPBE": [0.2, 0.2, 0.2]}}}, "in_rev-vdW-DF2": {"apart": {"CpH*": "C to 1 Al (×2)", "(Cp)*": "C to 1 Al (×2)", "H*": "H to 2 Al"}, "along_the_path": {"before": {"eV_against_the_top_on_the_structures_mesh": -0.57, "parting_C7–H9_Å": 1.11, "bonded": "C to 1 Al (×2)"}, "top": {"eV_against_the_top_on_the_structures_mesh": 0.0, "parting_C7–H9_Å": 1.43, "bonded": "C to 1 Al (×3); H to 1 Al"}, "after": {"eV_against_the_top_on_the_structures_mesh": -1.08, "parting_C7–H9_Å": 2.92, "bonded": "C to 1 Al (×3); H to 2 Al and 1 Zr"}}, "at_the_top": {"bonds_to_the_slab_Å": {"C3–Al(s)": [2.14], "C5–Al(s)": [2.05], "C7–Al(s)": [2.48], "H9–Al(s)": [1.96]}, "own_bonds_Å": {"C1–C3": 1.45, "C3–C5": 1.51, "C5–C7": 1.49, "C1–C10": 1.37, "C7–C10": 1.46}, "bader_charge_e": -1.3, "bader_charges_e": {"C1": -0.04, "C3": -0.49, "C5": -0.51, "C7": -0.08, "C10": -0.05}, "work_function_eV": {"clean": 4.21, "with_it": 3.97}, "largest_move_of_a_slab_atom_Å": 0.17, "wavenumbers_cm-1": "1045i 72 92 139 179 272 323 497 568 699 726 739 798 807 846 892 911 955 1013 1027 1084 1165 1206 1220 1240 1284 1354 1475 2996 3024 3055 3088 3108", "structure_Å": "C1 0.00 0.00 2.41; H2 -1.03 -0.32 2.56; C3 1.08 -0.91 2.08; H4 1.16 -1.85 2.64; C5 2.32 -0.04 2.02; H6 3.21 -0.36 2.56; C7 1.85 1.36 2.16; H8 2.50 2.11 2.63; H9 1.97 1.99 0.88; C10 0.43 1.30 2.45; H11 -0.20 2.18 2.62; Al(s) 0.58 -1.65 0.13; Al(s) 2.79 0.40 0.07"}}, "notes": ["No barrier was sought between the gas and its adsorbed state."], "run_times": ["a search for a fragment's poses with the learned potential PET-MAD (95 atoms): 969 s on 16 vCPUs (Intel Xeon).", "a search for a step's saddles with the learned potential PET-MAD (95 atoms): 508 s on 16 vCPUs (AMD EPYC).", "rev-vdW-DF2 search for a saddle and its ends in our DFT code, with the learned potential PET-MAD choosing the steps, 2 runs (95 atoms): 505 to 1,016 s each on 16 vCPUs (AMD EPYC).", "rev-vdW-DF2 relaxation of a slab in our DFT code (84 atoms): 34 s on 16 vCPUs (Intel Xeon).", "rev-vdW-DF2 single point on a slab in our DFT code, with a search for lower electronic states, 3 runs (84 to 95 atoms): 63 to 272 s each on 16 vCPUs (AMD EPYC, Intel Xeon).", "r²SCAN+rVV10 single point on a slab in our DFT code, with a search for lower electronic states, 2 runs (84 to 95 atoms): 99 to 190 s each on 16 vCPUs (AMD EPYC, Intel Xeon).", "optB88-vdW single point on a slab in our DFT code, with a search for lower electronic states, 2 runs (84 to 95 atoms): 56 to 95 s each on 16 vCPUs (AMD EPYC, Intel Xeon).", "RPBE single point on a slab in our DFT code, with a search for lower electronic states, 2 runs (84 to 95 atoms): 31 to 33 s each on 16 vCPUs (AMD EPYC).", "searches for saddles and their ends with a learned potential, and not DFT (95 atoms): 22 s on one shared H100.", "rev-vdW-DF2 force constants of an adsorbate by finite differences in our DFT code, 2 runs (95 atoms): 564 to 963 s each on 16 vCPUs (AMD EPYC, Intel Xeon)."]}